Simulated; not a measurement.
{"series": "Knocking atoms off bare Ru(0001), then modified (added O: 3 in the cell, or 4.0 per nm²), along the normal", "what_changes": "the kicked atoms", "about": "These values are gathered from the members' own records, and the series may have further members that aren't given here. A pair of members is compared in the methods that have both. The methods disagree on it if two put it in opposite orders, each by more than any stated margin, and it's otherwise too close to tell if one is within that margin. Signs are counted likewise. A percentage is null where the mean size is within the margin. Agreement between methods doesn't show that they're right.", "quantities": [{"quantity": "the least kick that takes it off, in eV", "methods_and_checks": ["Molecular dynamics in r²SCAN in VASP, on few k-points, with each threshold found to within 3%. Where surfaces are compared, each has one site, chosen for its few bonds to the host, and beside a foreign atom if any is. It needn't be the easiest site. A group's atoms all get the same velocity, and the threshold for a recoil of just one of them could be quite different. A sample was searched again in other functionals. Three thresholds in r²SCAN were checked against electron-beam damage. A threshold's largest part is the energy to free an atom, which was checked by 24 elements' cohesive energies, without zero-point or spin–orbit terms. In r²SCAN those are a mean of 0.36 eV (6%) off, and the differences between elements 0.51 eV (25%), of which 94% have the right sign. The three thresholds meet the marks that were set beforehand, but those differences miss theirs, of 20%, so a comparison between elemental solids is rough."], "members": [{"member": "O from atom 36, with 3 bonds to Ru", "r²SCAN": 6.29}, {"member": "Ru from atom 33, with 10 bonds to O and Ru", "note": "It probably has to squeeze past another atom.", "r²SCAN": 9.36, "PBEsol": 11.1, "RPBE": 8.73}]}, {"quantity": "the frozen removal energy, in eV", "methods_and_checks": ["In VASP, on few k-points. The energy to take the kicked atoms far away with every atom frozen, theirs and the slab's, as single points on the r²SCAN structure. The slab and the free atoms are each neutral, and each the lowest that a few starting spins led to. The other methods start from r²SCAN's electronic states, and only rVV10 has long-range dispersion. Nothing relaxes, so it's more than a desorption energy. It can't be measured."], "members": [{"member": "O from atom 36, with 3 bonds to Ru", "r²SCAN": 6.13, "r²SCAN+rVV10": 6.25, "PBEsol": 6.84, "RPBE": 5.68}, {"member": "Ru from atom 33, with 10 bonds to O and Ru", "r²SCAN": 8.68, "r²SCAN+rVV10": 9.11, "PBEsol": 10.36, "RPBE": 7.89}], "agreement": {"margin": 0.1, "all methods": {"on_each_member's_sign": {"agree": 2, "disagree": 0}, "on_each_pair's_order": {"agree": 1, "disagree": 0}}, "r²SCAN+rVV10 against r²SCAN": {"on_each_member's_sign": {"agree": 2, "disagree": 0}, "on_each_pair's_order": {"agree": 1, "disagree": 0}, "mean_difference": 0.275, "mean_absolute_difference_as_percent_of_the_mean_size": 3.7, "mean_absolute_difference_in_changes_between_members_as_percent_of_their_mean_size": 12.2}, "PBEsol against r²SCAN": {"on_each_member's_sign": {"agree": 2, "disagree": 0}, "on_each_pair's_order": {"agree": 1, "disagree": 0}, "mean_difference": 1.19, "mean_absolute_difference_as_percent_of_the_mean_size": 16.1, "mean_absolute_difference_in_changes_between_members_as_percent_of_their_mean_size": 38.0}, "RPBE against r²SCAN": {"on_each_member's_sign": {"agree": 2, "disagree": 0}, "on_each_pair's_order": {"agree": 1, "disagree": 0}, "mean_difference": -0.62, "mean_absolute_difference_as_percent_of_the_mean_size": 8.4, "mean_absolute_difference_in_changes_between_members_as_percent_of_their_mean_size": 13.3}}}]}